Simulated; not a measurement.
{"material": "Hf0.5Zr0.5O2 with Ce on 6.25% of the cation sites, as a (111) film at +2% biaxial strain", "wanted": "its permittivity, stiffness and piezoelectric constants", "series": ["Hf0.5Zr0.5O2 with 2 X on cation sites, in a cell of 32 formula units, as a (111) film at +2% strain: the element X changes", "Hf0.5Zr0.5O2 with 2 Ce on cation sites, in a cell of 32 formula units, as a (111) film: the strain changes", "Fluorite oxides with 2 Ce on cation sites, in a cell of 32 formula units, as a (111) film at +2% strain: the host changes", "Hf0.5Zr0.5O2 with n Ce on cation sites, in a cell of 32 formula units, as a (111) film at +2% strain: the number n changes"], "method": "Plane-wave PAW DFT in our DFT code, at 0 K, in a neutral periodic cell of 32 formula units, Hf15Zr15Ce2O64, with a smooth cutoff centred at 570 eV (510 in HSE06). Structures were searched with the learned potential PET-MAD, and relaxed on the forces of r²SCAN+rVV10. The cations are in one fixed quasi-random arrangement. The search for the tetragonal phase leans against forms in which Hf and Zr lose their eighth bond, so such a form can lie lower. The film is a bulk cell with no surfaces, whose plane is held at this strain from the same composition's stress-free polar phase (positive is tensile). It can stretch and shear out of that plane. The other phases are clamped to that plane, each in the lowest of the orientations that fit it best. One that wasn't found may last in an orientation that fits less well. Values in r²SCAN, PBEsol and LDA are each relaxed again in that functional, on its own lattice. Gaps are between the last filled and the first empty level on four k-points that include Γ, after a search for lower electronic states, and HSE06's are on the r²SCAN+rVV10 structures. Optical permittivities and Born charges are by perturbation theory, on k-points that our DFT code refines. The ions' harmonic response, the stiffness and the Berry phases are by finite differences on the k-point (¼, ¼, ¼).", "definitions": "Permittivities are relative and at fixed strain, stiffnesses are at fixed field, and piezoelectric constants are the proper ones. All are those of one domain, with no part from moving walls, hopping defects or a change of phase. Axes 1, 2 and 3 are x, y and z, which lie along or near each cell's a, b and c. In the polar phase a is the long axis, and c points along the polarisation as counted from the fluorite structure. The tetragonal phase has a cell like the fluorite's, and its fourfold axis is that of its largest shift, which is usually a. d33f is along the normal of the film, with the plane across it clamped. A mean is a third of the trace. Stiffnesses are the slopes of the stress in the strained state, and C13 is that of σ3. The effective polar frequency is that at which one vibration with all the Born charges' strength would give the ions' part of the permittivity. The shifts are means along axis 3, for a field or a strain along it, and linearity is tested only there. Coordinations are Hoppe's effective ones.", "known_errors": ["Mean errors of r²SCAN+rVV10 against measurements at room temperature, with marks that were set beforehand: monoclinic and polar fluorites' static permittivity, 17% on 4 values (mark 25%); bulk yttria-stabilised zirconia's static permittivity, 21% on 4 values (mark 20%) and 44% on 1 change with doping, which misses; doped tetragonal and cubic films' static permittivity, 41% on 6 values (mark 25%), which misses; yttria-stabilised zirconia's optical permittivity, 9% on 1 value (mark 10%).", "For HfO2 and its alloys alone, the sizes were off by these amounts: static permittivity −31 to +145% (8 values).", "For ZrO2 and its alloys alone, the sizes were off by these amounts: static permittivity −11 to +27% (6 values); optical permittivity +9% (1 value).", "Laboratories differ by up to about half on these permittivities. Stiffnesses, piezoelectric constants, strained films and uncompensated vacancies weren't checked against measurements.", "Against denser k-meshes, in one or two doped cells, the semilocal permittivities, stiffnesses and e33 moved by 0.2% at most, and the shears' e by under 2%, but the one k-point splits tetragonal HfO2's two equal principal values by up to 6%.", "In 16 polar cells VASP, along our DFT code's patterns of shifts, differed on average by 2.9% in the ions' part of ε33, 3.7% in e33 and 0.6% in C33.", "In 3 doped hafnias, the standard deviation between two or three quasi-random arrangements was 0 to 2% in the monoclinic phase's mean static permittivity, 1 to 5% in the polar one's, 18 to 39% in the tetragonal one's and 7 to 43% in e33.", "In 5 doped zirconias, the standard deviation between two or three quasi-random arrangements was 0 to 1% in the monoclinic phase's mean static permittivity, 1 to 10% in the polar one's, 2 to 7% in the tetragonal one's and 3 to 32% in e33."], "doubts": ["Some of these results are doubtful; see the notes after them."], "phases": {"polar orthorhombic (Pca2₁)": {"mean_static_permittivity": {"r²SCAN+rVV10": 26.7, "r²SCAN": 27.9, "PBEsol": 28.3, "LDA": 26.4}, "static_permittivity_normal_to_the_film": {"r²SCAN+rVV10": 25.3, "r²SCAN": 26.4, "PBEsol": 26.8, "LDA": 25.1}, "static_permittivity_11_22_33": {"r²SCAN+rVV10": [22.2, 28.8, 29.1], "r²SCAN": [22.7, 30.4, 30.5], "PBEsol": [23.7, 31.1, 30.2], "LDA": [22.5, 28.8, 27.9]}, "mean_optical_permittivity": {"r²SCAN+rVV10": 5.02, "r²SCAN": 5.0, "PBEsol": 5.49, "LDA": 5.49}, "e33_C_per_m2": {"r²SCAN+rVV10": -1.53, "r²SCAN": -1.52, "PBEsol": -1.44, "LDA": -1.49}, "e31_C_per_m2": {"r²SCAN+rVV10": -2.44, "r²SCAN": -2.99, "PBEsol": -2.31, "LDA": -1.7}, "e32_C_per_m2": {"r²SCAN+rVV10": -1.88, "r²SCAN": -1.99, "PBEsol": -1.79, "LDA": -1.61}, "e15_C_per_m2": {"r²SCAN+rVV10": -0.37, "r²SCAN": -0.48, "PBEsol": -0.36, "LDA": -0.22}, "e24_C_per_m2": {"r²SCAN+rVV10": 0.69, "r²SCAN": 0.66, "PBEsol": 0.74, "LDA": 0.78}, "d33f_pm_per_V": {"r²SCAN+rVV10": -1.71, "r²SCAN": -2.0, "PBEsol": -1.4, "LDA": -0.97}, "C11_C22_C33_GPa": {"r²SCAN+rVV10": [303, 374, 369], "r²SCAN": [262, 369, 367], "PBEsol": [294, 361, 356], "LDA": [344, 383, 373]}, "C23_C13_C12_GPa": {"r²SCAN+rVV10": [117, 83, 110], "r²SCAN": [113, 68, 93], "PBEsol": [115, 85, 110], "LDA": [126, 107, 134]}, "C44_C55_C66_GPa": {"r²SCAN+rVV10": [83, 69, 108], "r²SCAN": [80, 59, 101], "PBEsol": [77, 64, 102], "LDA": [82, 75, 113]}, "gap_eV": {"r²SCAN+rVV10": 2.3, "r²SCAN": 2.26, "PBEsol": 2.02, "LDA": 2.08, "HSE06": 3.9}, "lattice_constants_A": {"r²SCAN+rVV10": [5.315, 5.113, 5.126], "r²SCAN": [5.333, 5.125, 5.14], "PBEsol": [5.304, 5.107, 5.118], "LDA": [5.256, 5.071, 5.077]}, "what_explains_them_in_r²SCAN+rVV10": {"angles_deg": [91.4, 91.4, 91.3], "volume_per_cation_site_A3": 34.8, "density_g_per_cm3": 7.978, "by_element": {"Ce": {"coordination": 6.6, "bond_A": 2.274, "bader_charge_e": 2.42, "mean_born_charge_e": 5.46, "shift_against_O_pm_per_MV_per_cm": 1.26, "shift_against_O_pm_per_percent_of_strain": -1.72}, "Hf": {"coordination": 6.7, "bond_A": 2.146, "bader_charge_e": 2.74, "mean_born_charge_e": 5.28, "shift_against_O_pm_per_MV_per_cm": 0.95, "shift_against_O_pm_per_percent_of_strain": -1.07}, "Zr": {"coordination": 6.6, "bond_A": 2.155, "bader_charge_e": 2.69, "mean_born_charge_e": 5.35, "shift_against_O_pm_per_MV_per_cm": 1.03, "shift_against_O_pm_per_percent_of_strain": -1.12}, "O": {"coordination": 3.3, "bond_A": 2.156, "bader_charge_e": -1.35, "mean_born_charge_e": -2.66}}, "mean_stress_in_the_plane_GPa": 6.8, "anions'_mean_polar_shift_A": 0.26, "effective_polar_frequency_per_cm": 279, "ions'_part_of_the_permittivity_33": {"linear": 24.1, "between fields of ±1 MV/cm": 24.1}, "with_the_ions_clamped": {"e33_C_per_m2": 0.62, "C33_GPa": 412}, "ions'_part_of_e33_C_per_m2": {"linear": -2.15, "between strains of ±0.5%": -2.16}}}, "tetragonal (P4₂/nmc)": {"orientation": "It has its fourfold axis at about 55° to the film's normal.", "mean_static_permittivity": {"r²SCAN+rVV10": 29.2, "r²SCAN": 30.1, "PBEsol": 30.6, "LDA": 30.2}, "static_permittivity_normal_to_the_film": {"r²SCAN+rVV10": 26.1, "r²SCAN": 27.2, "PBEsol": 27.7, "LDA": 26.2}, "static_permittivity's_principal_values": {"r²SCAN+rVV10": [19.6, 30.4, 37.6], "r²SCAN": [19.9, 31.7, 38.5], "PBEsol": [21.1, 32.2, 38.5], "LDA": [20.8, 30.2, 39.6]}, "mean_optical_permittivity": {"r²SCAN+rVV10": 5.01, "r²SCAN": 4.99, "PBEsol": 5.48, "LDA": 5.49}, "gap_eV": {"r²SCAN+rVV10": 2.48, "r²SCAN": 2.44, "PBEsol": 2.2, "LDA": 2.26, "HSE06": 4.02}, "lattice_constants_A": {"r²SCAN+rVV10": [5.139, 5.104, 5.249], "r²SCAN": [5.149, 5.116, 5.267], "PBEsol": [5.131, 5.096, 5.236], "LDA": [5.097, 5.055, 5.184]}, "share_of_Hf_and_Zr_with_eight_bonds_of_those_that_vacancies_allow": {"r²SCAN+rVV10": 0.13, "r²SCAN": 0.13, "PBEsol": 0.1, "LDA": 0.23}, "what_explains_them_in_r²SCAN+rVV10": {"angles_deg": [90.1, 92.0, 93.4], "volume_per_cation_site_A3": 34.33, "density_g_per_cm3": 8.087, "by_element": {"Ce": {"coordination": 7.2, "bond_A": 2.291, "bader_charge_e": 2.42, "mean_born_charge_e": 5.42, "shift_against_O_pm_per_MV_per_cm": 0.61}, "Hf": {"coordination": 6.4, "bond_A": 2.129, "bader_charge_e": 2.73, "mean_born_charge_e": 5.26, "shift_against_O_pm_per_MV_per_cm": 0.57}, "Zr": {"coordination": 6.3, "bond_A": 2.14, "bader_charge_e": 2.69, "mean_born_charge_e": 5.35, "shift_against_O_pm_per_MV_per_cm": 0.59}, "O": {"coordination": 3.2, "bond_A": 2.143, "bader_charge_e": -1.35, "mean_born_charge_e": -2.66}}, "mean_stress_in_the_plane_GPa": 2.2, "anions'_mean_tetragonal_shift_along_a_b_c_A": [0.0, 0.02, 0.32], "effective_polar_frequency_per_cm": 264, "ions'_part_of_the_permittivity_33": {"linear": 15.0, "between fields of ±1 MV/cm": 15.0}}}, "monoclinic (P2₁/c)": {"orientation": "It has its long axis (when stress-free) at about 55° to the film's normal, its twofold axis at about 55° to the film's normal and the normal within its obtuse angle.", "mean_static_permittivity": {"r²SCAN+rVV10": 20.9, "r²SCAN": 21.3, "PBEsol": 21.8, "LDA": 20.7}, "static_permittivity_normal_to_the_film": {"r²SCAN+rVV10": 21.7, "r²SCAN": 22.1, "PBEsol": 22.5, "LDA": 21.3}, "static_permittivity's_principal_values": {"r²SCAN+rVV10": [18.0, 21.8, 22.9], "r²SCAN": [18.0, 22.4, 23.4], "PBEsol": [18.4, 22.9, 24.1], "LDA": [17.8, 21.5, 22.8]}, "mean_optical_permittivity": {"r²SCAN+rVV10": 5.01, "r²SCAN": 4.98, "PBEsol": 5.46, "LDA": 5.47}, "gap_eV": {"r²SCAN+rVV10": 2.59, "r²SCAN": 2.56, "PBEsol": 2.3, "LDA": 2.33, "HSE06": 4.23}, "lattice_constants_A": {"r²SCAN+rVV10": [5.135, 5.343, 4.985], "r²SCAN": [5.155, 5.353, 4.998], "PBEsol": [5.127, 5.34, 4.974], "LDA": [5.077, 5.303, 4.935]}, "what_explains_them_in_r²SCAN+rVV10": {"angles_deg": [90.3, 95.2, 90.7], "volume_per_cation_site_A3": 34.04, "density_g_per_cm3": 8.155, "by_element": {"Ce": {"coordination": 6.6, "bond_A": 2.251, "bader_charge_e": 2.41, "mean_born_charge_e": 5.59, "shift_against_O_pm_per_MV_per_cm": 0.64}, "Hf": {"coordination": 6.7, "bond_A": 2.13, "bader_charge_e": 2.72, "mean_born_charge_e": 5.24, "shift_against_O_pm_per_MV_per_cm": 0.58}, "Zr": {"coordination": 6.7, "bond_A": 2.142, "bader_charge_e": 2.68, "mean_born_charge_e": 5.3, "shift_against_O_pm_per_MV_per_cm": 0.62}, "O": {"coordination": 3.4, "bond_A": 2.138, "bader_charge_e": -1.34, "mean_born_charge_e": -2.64}}, "mean_stress_in_the_plane_GPa": -1.8, "effective_polar_frequency_per_cm": 330, "ions'_part_of_the_permittivity_33": {"linear": 17.0, "between fields of ±1 MV/cm": 17.0}}}}, "changes": {"from": "Hf0.5Zr0.5O2 with Ce on 6.25% of the cation sites, as a (111) film at 0% biaxial strain", "the polar phase's static permittivity normal to the film": {"r²SCAN+rVV10": 1.0, "r²SCAN": 1.3, "PBEsol": 1.1, "LDA": 0.9, "methods_agree_on_the_sign": "yes"}, "the polar phase's e33, in C/m²": {"r²SCAN+rVV10": 0.03, "r²SCAN": -0.13, "PBEsol": 0.02, "LDA": 0.16, "methods_agree_on_the_sign": "no"}, "the polar phase's d33 with its plane clamped, in pm/V": {"r²SCAN+rVV10": 0.93, "r²SCAN": 0.91, "PBEsol": 1.09, "LDA": 1.15, "methods_agree_on_the_sign": "yes"}, "the tetragonal phase's static permittivity normal to the film, with its fourfold axis at about 55° to the film's normal": {"r²SCAN+rVV10": -39.9, "r²SCAN": -61.3, "PBEsol": -38.2, "LDA": -20.3, "methods_agree_on_the_sign": "yes"}}, "r²SCAN+rVV10_structure_of_the_polar_phase": {"cell_A": [[10.629, -0.111, -0.134], [-0.123, 10.225, -0.134], [-0.123, -0.111, 10.251]], "fractional_positions": {"Ce": "0.9893 0.9973 0.9954; 0.7597 0.4995 0.7461", "Hf": "0.9843 0.9887 0.5009; 0.0176 0.7571 0.2476; 0.9850 0.4892 0.4966; 0.0158 0.2615 0.7472; 0.7345 0.7591 0.4981; 0.7338 0.2533 0.4976; 0.5141 0.7591 0.7512; 0.5146 0.7568 0.2477; 0.4834 0.4907 0.0011; 0.4833 0.4886 0.5007; 0.5126 0.2540 0.7481; 0.2674 0.9937 0.2519; 0.2374 0.7549 0.0010; 0.2357 0.7571 0.4999; 0.2361 0.2618 0.0022", "Zr": "0.0177 0.7547 0.7436; 0.9865 0.4890 0.0031; 0.0134 0.2594 0.2527; 0.7616 0.9944 0.7469; 0.7665 0.9927 0.2544; 0.7349 0.7603 0.0063; 0.7659 0.4949 0.2505; 0.7335 0.2600 0.0008; 0.4837 0.9912 0.0022; 0.4833 0.9877 0.5013; 0.5134 0.2574 0.2485; 0.2652 0.9923 0.7522; 0.2675 0.4933 0.7502; 0.2674 0.4953 0.2528; 0.2347 0.2548 0.5013", "O": "0.8579 0.8594 0.8722; 0.8861 0.8571 0.6239; 0.8629 0.8575 0.3769; 0.8827 0.8536 0.1312; 0.9384 0.5968 0.8275; 0.8270 0.5964 0.5591; 0.9377 0.5912 0.3194; 0.8175 0.5912 0.0694; 0.8696 0.3514 0.8774; 0.8877 0.3541 0.6196; 0.8607 0.3583 0.3749; 0.8862 0.3611 0.1279; 0.9269 0.0962 0.8077; 0.8149 0.0874 0.5630; 0.9351 0.0924 0.3253; 0.8144 0.0987 0.0802; 0.6099 0.8981 0.8756; 0.6335 0.8867 0.6244; 0.6121 0.8893 0.3770; 0.6346 0.8944 0.1275; 0.6768 0.6694 0.8303; 0.5784 0.6475 0.5831; 0.6831 0.6599 0.3218; 0.5692 0.6572 0.0769; 0.6055 0.3869 0.8782; 0.6291 0.3820 0.6187; 0.6122 0.3924 0.3748; 0.6349 0.3947 0.1244; 0.6798 0.1591 0.8216; 0.5703 0.1511 0.5766; 0.6804 0.1573 0.3230; 0.5671 0.1593 0.0739; 0.3635 0.8561 0.8751; 0.3856 0.8553 0.6251; 0.3605 0.8578 0.3742; 0.3878 0.8589 0.1261; 0.4356 0.5930 0.8269; 0.3223 0.5930 0.5720; 0.4358 0.5953 0.3283; 0.3217 0.5943 0.0753; 0.3605 0.3578 0.8747; 0.3863 0.3570 0.6253; 0.3619 0.3590 0.3750; 0.3862 0.3600 0.1245; 0.4293 0.0944 0.8264; 0.3189 0.0923 0.5766; 0.4329 0.0930 0.3266; 0.3157 0.0947 0.0769; 0.1204 0.8833 0.8700; 0.1364 0.8918 0.6218; 0.1122 0.8918 0.3759; 0.1436 0.8860 0.1291; 0.1855 0.6541 0.8238; 0.0745 0.6544 0.5722; 0.1835 0.6581 0.3237; 0.0709 0.6593 0.0730; 0.1157 0.3914 0.8765; 0.1351 0.3914 0.6253; 0.1135 0.3923 0.3770; 0.1381 0.3984 0.1259; 0.1750 0.1515 0.8317; 0.0697 0.1558 0.5750; 0.1823 0.1560 0.3245; 0.0720 0.1718 0.0791"}}, "notes_on_the_results": {"doubts": ["In every method the tetragonal cell has distorted with the cell's own period, and only 10 to 23% of the Hf and Zr that could have eight bonds keep them. That can halve its permittivity."]}, "run_times": ["one phase's search with PET-MAD, and its r²SCAN+rVV10 relaxations in our DFT code, 6 runs (96 atoms): 213 to 394 s each on 4 vCPUs (AMD EPYC).", "one phase's r²SCAN+rVV10 relaxations in our DFT code as a clamped film, with starts and steps from PET-MAD, 3 runs (96 atoms): 345 to 777 s each on 8 vCPUs (Intel Xeon).", "r²SCAN+rVV10 relaxations and responses to fields and strains, for 3 phases, in our DFT code (96 atoms): 5,628 s on 16 vCPUs (Intel Xeon 6975P-C).", "the phases relaxed again in r²SCAN, in our DFT code, with steps from PET-MAD (96 atoms): 200 s on 8 vCPUs (AMD EPYC).", "r²SCAN relaxations and responses to fields and strains, for 3 phases, in our DFT code (96 atoms): 3,878 s on 16 vCPUs (AMD EPYC 9755).", "the phases relaxed again in PBEsol, in our DFT code, with steps from PET-MAD (96 atoms): 117 s on 8 vCPUs (AMD EPYC).", "PBEsol relaxations and responses to fields and strains, for 3 phases, in our DFT code (96 atoms): 2,540 s on 16 vCPUs (AMD EPYC 9755).", "the phases relaxed again in LDA, in our DFT code, with steps from PET-MAD (96 atoms): 222 s on 8 vCPUs (Intel Xeon).", "LDA relaxations and responses to fields and strains, for 3 phases, in our DFT code (96 atoms): 2,590 s on 16 vCPUs (Intel Xeon Platinum 8488C).", "HSE06 single points in our DFT code, with a search for lower electronic states (96 atoms): 1,362 s on 16 vCPUs (AMD EPYC)."]}